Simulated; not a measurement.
{"material": "amorphous SiO₂/largely crystalline HfO₂ with an oxide layer of 50% Al and 50% Dy", "family": "dipole layers between amorphous silica and largely crystalline hafnia", "design": {"dopant": "Al", "codopant": "Dy", "share": 50}, "added_cations_1e14_per_cm2": {"Al": 3.63, "Dy": 3.63}, "method": "Learned potentials made this structure. NEP89 quenched the two films, and PET-MAD relaxed them, and then, with every mass set to 25 u, melted the middle of the stack at 5000 K, held it at 3200 K for 4.5 ps, cooled it to 1400 K in 9 ps and then to 100 K, and relaxed it. r²SCAN in our DFT code at 500 eV (PAW, Γ point, dipole correction) then relaxed it for up to 12 steps, towards 0.12 eV/Å. Atoms tagged 0 stayed where the potentials put them, and those tagged 2 moved as one body. The undoped stacks' and crystalline oxides' values were calculated beforehand in our DFT code, with the same PAW files. A threshold shift is the vacuum step of a blank, which is the same stack with a layer of HfO₂, less this stack's. The learned potential is poor for open 4f shells, so it melted Y in place of Dy, and only the DFT relaxation tells the two apart. There Dy is trivalent, with its 4f electrons held in the core, so their levels are left out of the gap.", "check_against_measurements": "This method missed its check: for six elements, differences between mean shifts were 0.32 V off, where 0.25 was allowed and predicting no change gives 0.44. That supports a large change's direction, and not its size. The other quantities are unchecked. Measured with Al alone, in other stacks: +40 mV for each 10¹⁴/cm² (Suarez-Segovia et al., IEEE Electron Device Letters), and +0.12 V for 0.56 nm of its oxide (Zheng et al., IEEE Transactions on Electron Devices, 2022). Measured with Dy alone, in other stacks: about −0.25 V from a 1 nm cap, of which an unknown share reached the interface (Van Elshocht et al., Journal of Vacuum Science and Technology B 27, 209, 2009).", "limits": "There is no silicon channel, gate metal or fixed charge, and the layer was put at the interface by hand. The potentials have no explicit long-range electrostatics. PET-MAD's energies favour large dipoles more than r²SCAN's do, so it probably exaggerates differences between layers. The slab's free faces can set its gap. The melt's height is fixed by an assumed volume for each oxide, which the added thickness mostly repeats.", "note": "This is one small glass. Its step scatters from glass to glass by 0.6 to 1.2 V, depending on the layer, so only the mean of many is a prediction. A state's shares are as our DFT code divides it among the atoms, and another division would give other shares.", "caution": "Some of these results are doubtful; see the notes after them.", "zero_of_the_shifts": "The blank only adds HfO₂ to HfO₂, which should shift nothing, yet its vacuum step lies 0.26 ± 0.05 V from that of the stack with no layer, for an unknown cause. So the zero of these shifts is unsure by about that much, and those from the blank were mostly more negative than the measured ones. This layer's mean shift is negative from the blank and positive from the stack with no layer, so the calculation doesn't show which way it moves a threshold.", "threshold_shift_of_all_cells_V": {"mean": -0.203, "standard_error": 0.077, "cells": 127, "mean_from_the_stack_with_no_layer": 0.067}, "r2SCAN": {"vacuum_step_hafnia_less_silica_eV": -1.138, "slab_gap_eV": 3.69, "highest_filled_state_shares": {"O": 0.94, "Si": 0.0, "Hf": 0.04, "Dy": 0.02, "Al": 0.0}, "lowest_empty_state_shares": {"O": 0.43, "Si": 0.0, "Hf": 0.55, "Dy": 0.01, "Al": 0.02}, "threshold_shift_V": -0.152, "largest_force_left_eV_per_angstrom": 0.095, "dopants": {"Al": {"effective_coordination_number": 4.15, "oxygen_bond_angstrom": 1.794, "share_of_its_oxygens_on_Si": 0.12, "share_of_its_oxygens_on_Hf": 0.94}, "Dy": {"effective_coordination_number": 5.67, "oxygen_bond_angstrom": 2.296, "share_of_its_oxygens_on_Si": 0.21, "share_of_its_oxygens_on_Hf": 0.84}}, "Si_O_Si_bridges": 45, "oxygens_on_one_Si": 6, "O_O_bonds": 0}, "structure_from_the_learned_potentials": {"cell_angstrom": [10.5, 10.5, 29.0], "elements": "O O O Si O Si Si Si Si O O O Si O O Si O O Si O Si O O Si O Si O Si O Si O O O O O Si O O Si O Si O O O O O O Si O O O O O O O Si O Si Si Si Si O Si O O O O O Si O O O O Hf O Hf Hf O O O O O O O O O Hf Hf O O O Hf O Hf O O O O Hf O Hf O O O Hf O Hf Hf O O O O Hf Hf Hf O Hf Hf O Hf O O O Hf Hf Hf O O O Hf O Hf O O O O O O O O Hf O O O O Dy O O O Dy O O Al Dy Al O Dy Al O O O O Al O", "tags": "10100111100101111100001100001000111111010101001000010001111010110101010022122122122221112121112222212211211121221221111211112212122111212111122211111111111111111111", "positions_angstrom": [[2.949, 5.518, 10.249], [8.64, 5.703, 7.619], [2.22, 9.891, 9.339], [5.654, 4.928, 6.809], [6.681, 10.021, 8.918], [6.168, 1.036, 9.243], [0.428, 5.376, 13.258], [2.633, 6.584, 11.449], [1.713, 4.845, 9.369], [6.353, 4.644, 8.256], [8.553, 8.902, 7.501], [3.294, 4.23, 16.31], [1.719, 0.686, 8.6], [0.591, 3.844, 13.707], [7.278, 6.065, 11.663], [8.556, 9.461, 13.38], [5.161, 1.622, 12.561], [9.722, 9.136, 14.444], [2.967, 1.622, 6.031], [2.766, 3.223, 5.72], [8.082, 9.222, 8.998], [2.188, 3.916, 8.089], [7.887, 7.831, 9.797], [1.128, 2.386, 10.972], [8.873, 7.211, 5.472], [7.969, 4.474, 8.466], [9.904, 9.843, 5.46], [2.728, 4.519, 6.673], [9.793, 5.574, 12.101], [0.227, 0.651, 6.001], [0.451, 7.987, 6.841], [4.494, 1.259, 5.537], [8.089, 3.651, 12.61], [9.091, 10.186, 9.931], [8.434, 4.457, 10.006], [2.771, 8.4, 9.396], [1.153, 1.787, 9.523], [6.189, 8.527, 11.692], [8.563, 2.838, 6.078], [8.481, 0.397, 12.51], [8.208, 5.837, 6.048], [7.434, 1.606, 10.223], [2.876, 1.287, 7.625], [4.76, 1.126, 10.071], [8.455, 3.114, 7.692], [5.592, 3.574, 5.944], [1.837, 5.998, 12.688], [9.53, 8.482, 6.287], [0.432, 0.506, 7.616], [6.58, 5.996, 6.001], [1.726, 0.815, 5.339], [1.896, 7.779, 10.627], [4.114, 5.325, 6.935], [0.811, 6.047, 8.628], [7.326, 1.817, 5.662], [7.503, 7.619, 11.359], [3.923, 9.965, 11.933], [4.046, 1.08, 11.554], [4.625, 8.602, 11.417], [1.43, 6.865, 7.375], [8.781, 0.937, 10.954], [1.761, 5.754, 6.224], [8.392, 4.852, 11.614], [1.034, 3.972, 10.58], [8.563, 4.352, 5.392], [3.899, 7.347, 12.218], [5.712, 1.647, 7.776], [4.328, 8.39, 9.844], [5.797, 2.002, 6.205], [8.642, 8.261, 12.299], [2.737, 7.598, 8.006], [9.898, 2.016, 5.697], [8.001, 3.081, 21.848], [9.475, 10.08, 23.233], [7.411, 1.759, 15.255], [9.476, 3.08, 23.233], [1.637, 8.33, 22.129], [6.267, 8.404, 20.016], [0.271, 4.828, 23.6], [2.75, 6.58, 21.845], [5.061, 7.181, 15.507], [5.472, 6.582, 21.651], [8.33, 1.331, 23.661], [3.078, 4.83, 23.659], [7.999, 6.583, 21.849], [2.256, 1.243, 16.682], [8.451, 1.301, 17.029], [4.104, 0.404, 16.716], [0.27, 8.33, 23.603], [1.183, 1.383, 20.099], [5.47, 10.08, 21.652], [1.955, 7.958, 18.003], [3.515, 0.421, 18.914], [4.352, 5.935, 16.863], [0.224, 3.079, 21.645], [5.519, 1.329, 23.608], [2.753, 3.08, 21.844], [8.33, 8.332, 23.661], [4.224, 3.079, 23.235], [9.308, 4.124, 16.008], [6.888, 1.331, 22.137], [3.077, 1.331, 23.658], [0.221, 6.244, 14.619], [4.603, 1.829, 15.225], [6.889, 4.831, 22.135], [0.869, 6.237, 18.382], [5.596, 6.523, 19.518], [0.933, 10.234, 15.888], [0.221, 10.079, 21.646], [8.232, 9.945, 17.083], [0.222, 6.58, 21.646], [8.331, 4.832, 23.66], [10.198, 9.812, 19.634], [6.886, 8.331, 22.138], [1.64, 4.828, 22.129], [0.912, 10.172, 18.125], [5.984, 0.821, 14.175], [5.287, 10.197, 19.548], [7.627, 3.305, 18.027], [4.221, 10.079, 23.236], [1.422, 8.422, 20.0], [8.347, 6.867, 15.901], [0.43, 8.302, 16.541], [10.174, 2.929, 19.609], [1.638, 1.33, 22.129], [9.475, 6.58, 23.232], [2.9, 9.227, 16.673], [5.519, 4.829, 23.605], [7.178, 9.55, 14.201], [4.222, 6.578, 23.235], [5.474, 3.079, 21.651], [7.68, 5.046, 16.728], [9.358, 8.057, 19.574], [5.029, 2.22, 17.691], [3.077, 8.33, 23.657], [5.923, 4.492, 16.013], [0.27, 1.331, 23.6], [6.779, 4.916, 20.106], [3.902, 7.23, 18.549], [4.732, 4.743, 18.665], [5.988, 3.217, 19.222], [2.749, 10.08, 21.845], [7.999, 10.081, 21.848], [5.518, 8.33, 23.61], [1.898, 9.828, 14.296], [6.736, 8.483, 16.255], [9.224, 1.198, 19.047], [4.891, 9.871, 15.068], [6.424, 1.294, 19.974], [9.265, 2.759, 14.199], [10.118, 1.852, 11.443], [2.556, 1.839, 11.628], [1.898, 1.238, 18.455], [1.139, 4.751, 16.604], [9.865, 7.579, 15.368], [9.699, 4.836, 19.786], [3.285, 8.234, 14.703], [10.238, 6.526, 19.762], [2.518, 6.643, 16.339], [5.624, 9.846, 17.655], [6.535, 6.536, 17.741], [1.024, 3.037, 18.201], [4.708, 3.208, 16.253], [10.04, 1.279, 15.817]]}, "structure_after_r2SCAN": {"cell_angstrom": [10.5, 10.5, 29.0], "elements": "O O O Si O Si Si Si Si O O O Si O O Si O O Si O Si O O Si O Si O Si O Si O O O O O Si O O Si O Si O O O O O O Si O O O O O O O Si O Si Si Si Si O Si O O O O O Si O O O O Hf O Hf Hf O O O O O O O O O Hf Hf O O O Hf O Hf O O O O Hf O Hf O O O Hf O Hf Hf O O O O Hf Hf Hf O Hf Hf O Hf O O O Hf Hf Hf O O O Hf O Hf O O O O O O O O Hf O O O O Dy O O O Dy O O Al Dy Al O Dy Al O O O O Al O", "tags": "10100111100101111100001100001000111111010101001000010001111010110101010022122122122221112121112222212211211121221221111211112212122111212111122211111111111111111111", "positions_angstrom": [[2.851, 5.516, 10.343], [8.64, 5.703, 7.619], [2.161, 9.893, 9.363], [5.654, 4.928, 6.809], [6.681, 10.021, 8.918], [6.122, 1.019, 9.229], [0.148, 5.578, 13.326], [2.462, 6.612, 11.496], [1.677, 4.835, 9.376], [6.353, 4.644, 8.256], [8.553, 8.902, 7.501], [2.776, 4.419, 16.138], [1.719, 0.686, 8.6], [0.278, 4.137, 14.049], [7.127, 6.078, 11.608], [8.164, 9.61, 13.35], [4.988, 1.804, 12.466], [9.24, 9.39, 14.522], [2.967, 1.622, 6.031], [2.766, 3.223, 5.72], [8.082, 9.222, 8.998], [2.188, 3.916, 8.089], [7.873, 7.855, 9.832], [1.019, 2.385, 10.908], [8.873, 7.211, 5.472], [7.969, 4.474, 8.466], [9.904, 9.843, 5.46], [2.728, 4.519, 6.673], [9.632, 5.587, 12.063], [0.227, 0.651, 6.001], [0.451, 7.987, 6.841], [4.494, 1.259, 5.537], [7.876, 3.666, 12.527], [9.06, 10.213, 9.919], [8.407, 4.462, 9.995], [2.692, 8.393, 9.402], [1.13, 1.831, 9.453], [6.048, 8.513, 11.664], [8.563, 2.838, 6.078], [8.274, 0.468, 12.427], [8.208, 5.837, 6.048], [7.361, 1.646, 10.164], [2.876, 1.287, 7.625], [4.689, 1.074, 10.028], [8.455, 3.114, 7.692], [5.592, 3.574, 5.944], [1.597, 6.117, 12.746], [9.53, 8.482, 6.287], [0.432, 0.506, 7.616], [6.58, 5.996, 6.001], [1.726, 0.815, 5.339], [1.765, 7.774, 10.595], [4.114, 5.325, 6.935], [0.811, 6.047, 8.628], [7.326, 1.817, 5.662], [7.377, 7.637, 11.362], [3.85, 10.037, 11.98], [3.932, 1.13, 11.483], [4.486, 8.631, 11.466], [1.43, 6.865, 7.375], [8.687, 0.972, 10.911], [1.761, 5.754, 6.224], [8.239, 4.871, 11.573], [0.932, 3.977, 10.557], [8.563, 4.352, 5.392], [3.693, 7.422, 12.266], [5.712, 1.647, 7.776], [4.223, 8.413, 9.893], [5.797, 2.002, 6.205], [8.407, 8.303, 12.409], [2.737, 7.598, 8.006], [9.898, 2.016, 5.697], [7.178, 3.311, 21.759], [8.652, 10.31, 23.143], [6.911, 1.982, 15.194], [8.653, 3.31, 23.143], [0.814, 8.56, 22.04], [5.569, 8.632, 19.948], [-0.553, 5.058, 23.511], [1.927, 6.81, 21.756], [4.506, 7.355, 15.422], [4.648, 6.812, 21.562], [7.506, 1.561, 23.572], [2.255, 5.06, 23.57], [7.176, 6.813, 21.759], [1.67, 1.47, 16.584], [7.857, 1.472, 16.989], [3.511, 0.624, 16.61], [-0.553, 8.561, 23.514], [0.492, 1.644, 19.997], [4.647, 10.31, 21.562], [1.37, 8.126, 17.943], [2.872, 0.698, 18.814], [3.779, 6.113, 16.767], [-0.599, 3.309, 21.555], [4.696, 1.56, 23.518], [1.93, 3.31, 21.755], [7.507, 8.562, 23.572], [3.401, 3.309, 23.146], [8.761, 4.382, 15.977], [6.065, 1.562, 22.047], [2.254, 1.561, 23.569], [-0.228, 6.586, 14.527], [4.066, 2.002, 15.07], [6.066, 5.061, 22.045], [0.282, 6.429, 18.288], [4.95, 6.753, 19.439], [0.382, 10.41, 15.825], [-0.602, 10.309, 21.556], [7.639, 10.126, 17.027], [-0.601, 6.811, 21.557], [7.508, 5.063, 23.571], [9.506, 10.006, 19.493], [6.063, 8.562, 22.049], [0.816, 5.059, 22.04], [0.278, 10.435, 18.043], [5.533, 0.979, 14.156], [4.598, 10.428, 19.462], [7.052, 3.525, 17.997], [3.398, 10.31, 23.146], [0.678, 8.607, 19.9], [7.796, 7.079, 15.845], [-0.129, 8.494, 16.537], [9.49, 3.159, 19.48], [0.815, 1.561, 22.039], [8.652, 6.811, 23.143], [2.313, 9.433, 16.604], [4.696, 5.06, 23.516], [6.729, 9.732, 14.076], [3.399, 6.809, 23.146], [4.651, 3.31, 21.561], [7.126, 5.275, 16.714], [8.663, 8.254, 19.384], [4.478, 2.438, 17.525], [2.254, 8.56, 23.568], [5.413, 4.686, 15.94], [-0.553, 1.561, 23.511], [6.075, 5.128, 20.019], [3.292, 7.45, 18.466], [4.07, 4.957, 18.568], [5.332, 3.435, 19.109], [1.926, 10.311, 21.756], [7.175, 10.311, 21.759], [4.695, 8.56, 23.521], [1.399, 10.06, 14.237], [6.135, 8.671, 16.197], [8.544, 1.398, 18.989], [4.414, 10.025, 15.045], [5.707, 1.53, 19.894], [8.886, 2.985, 14.296], [10.021, 1.874, 11.368], [2.434, 1.842, 11.584], [1.245, 1.487, 18.354], [0.616, 4.916, 16.469], [9.322, 7.787, 15.357], [9.06, 5.077, 19.632], [2.748, 8.427, 14.651], [9.594, 6.766, 19.623], [1.96, 6.838, 16.26], [5.017, 10.072, 17.593], [5.922, 6.756, 17.665], [0.369, 3.243, 18.079], [4.186, 3.404, 16.068], [9.479, 1.465, 15.834]]}, "notes_on_the_results": {"known_limit": "Where our DFT code holds a lanthanide's 4f shell in the core, it uses pslibrary's PAW files with an added f projector. That projector was set by agreement with VASP, so a repeat in VASP isn't wholly independent. "}, "run_times": ["melt and quench of 2 cells with the learned potential PET-MAD, 64 runs (164 atoms): 2,225 to 6,183 s each on 4 vCPUs (AMD EPYC, Intel Xeon).", "r²SCAN relaxation in our DFT code, 128 runs (164 atoms): 113 to 864 s each on 16 vCPUs (AMD EPYC, Intel Xeon).", "HSE06 single point in our DFT code, 4 runs (164 atoms): 510 to 821 s each on 16 vCPUs (AMD EPYC, Intel Xeon)."]}